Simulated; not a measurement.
{"formula": "Co5CrO12", "space_group": "P-1", "property": "electric field gradients and quadrupole couplings", "method": {"name": "r²SCAN+U+rVV10 (U = 2.3 eV on Co and 1 eV on Cr)", "program": "dft", "known_error": "In our tests on 74 crystals, none a known magnet or with a U, 83 quadrupole couplings lay typically 10% from the measured ones, but small ones can be far off, and in four salts with nearly degenerate d orbitals Fe's Mössbauer splittings were mostly 1.6 to 3 times too large."}, "notes": ["The gradients are for atoms at rest. Vzz is the tensor's principal value of largest size. A coupling is the size of eQVzz/h, for the isotope's tabulated quadrupole moment Q (Stone, IAEA, INDC(NDS)-0833, 2021). A site's number counts its element's sites in the structure's order.", "The gradients are those of the magnetic state, whose order, uneven filling of the orbitals or slight distortion can give a site a gradient or an asymmetry that the structure's symmetry forbids. Where it makes a site's atoms differ, the largest is given. An NQR line leaves out the hyperfine field of that order, which would split it.", "The remaining notes are on the crystal's structure and ground state.", "In our tests on oxides, the gap in r²SCAN with a U missed measured ones by 0.5 eV on average, and was about as often too wide as too narrow.", "r²SCAN+U+rVV10 can choose the wrong magnetic order, or give one to a crystal that really has none.", "With a U, an order of the d orbitals can distort a crystal far more than it really does."], "caution": "Some of these results are doubtful; see the notes after them.", "values": {"sites": {"Co1": {"Vzz_1e21_V_per_m2": 12.0, "asymmetry": 0.89, "Vzz_axis": "at 57° to its shortest bond (to O)", "isotope": "59Co", "quadrupole_coupling_size_MHz": 122, "highest_NQR_line_MHz": 23.9}, "Co2": {"Vzz_1e21_V_per_m2": 12.0, "asymmetry": 0.53, "Vzz_axis": "at 59° to its shortest bond (to O)", "isotope": "59Co", "quadrupole_coupling_size_MHz": 122, "highest_NQR_line_MHz": 25.5}, "Co3": {"Vzz_1e21_V_per_m2": 12.0, "asymmetry": 0.9, "Vzz_axis": "at 57° to its shortest bond (to O)", "isotope": "59Co", "quadrupole_coupling_size_MHz": 121, "highest_NQR_line_MHz": 23.7}, "Cr": {"Vzz_1e21_V_per_m2": -9.19, "asymmetry": 0.7, "isotope": "53Cr", "quadrupole_coupling_size_MHz": 33.3, "highest_NQR_line_MHz": 18.0}, "O1": {"Vzz_1e21_V_per_m2": -2.77, "asymmetry": 0.04, "isotope": "17O", "quadrupole_coupling_size_MHz": 1.72, "highest_NQR_line_MHz": 0.514}, "O2": {"Vzz_1e21_V_per_m2": -6.66, "asymmetry": 0.31, "isotope": "17O", "quadrupole_coupling_size_MHz": 4.12, "highest_NQR_line_MHz": 1.22}, "O3": {"Vzz_1e21_V_per_m2": -5.58, "asymmetry": 0.43, "isotope": "17O", "quadrupole_coupling_size_MHz": 3.46, "highest_NQR_line_MHz": 1.0}, "O4": {"Vzz_1e21_V_per_m2": -2.8, "asymmetry": 0.03, "isotope": "17O", "quadrupole_coupling_size_MHz": 1.73, "highest_NQR_line_MHz": 0.52}, "O5": {"Vzz_1e21_V_per_m2": -2.76, "asymmetry": 0.03, "isotope": "17O", "quadrupole_coupling_size_MHz": 1.71, "highest_NQR_line_MHz": 0.513}, "O6": {"Vzz_1e21_V_per_m2": -5.59, "asymmetry": 0.43, "isotope": "17O", "quadrupole_coupling_size_MHz": 3.46, "highest_NQR_line_MHz": 1.0}}}, "structure": {"cell": {"a": 4.851, "b": 4.851, "c": 8.863, "alpha": 84.59, "beta": 79.83, "gamma": 61.06}, "sites": [["Co", "1a", 0, 0, 0], ["Co", "2i", 0.1665, 0.6665, 0.5], ["Co", "2i", 0.3333, 0.3334, 0.0001], ["Cr", "1f", 0.5, 0, 0.5], ["O", "2i", 0.0341, 0.668, 0.894], ["O", "2i", 0.1241, 0.3394, 0.6095], ["O", "2i", 0.1961, 0.0064, 0.3917], ["O", "2i", 0.2995, 0.6654, 0.106], ["O", "2i", 0.3674, 0.0015, 0.8936], ["O", "2i", 0.4703, 0.66, 0.6083]], "relaxed_in": "r²SCAN+U+rVV10 (U = 2.3 eV on Co and 1 eV on Cr)", "starting_structure": "a calculated one from the Alexandria database"}, "ground_state": {"method": "r²SCAN+U+rVV10", "program": "dft", "energy_above_hull_meV_per_atom": 224, "magnetic_order": "antiferromagnetic", "kind_of_order_is_decided_in_this_method": false}, "notes_on_the_results": {"notes": ["By Löwdin's projections, Co1's d orbitals hold 7.06 electrons, and dxy + dx²−y² − (dxz + dyz)/2 − dz² is +0.31, with z along the axis of Vzz; Co2's d orbitals hold 7.07 electrons, and dxy + dx²−y² − (dxz + dyz)/2 − dz² is +0.35, with z along the axis of Vzz; Co3's d orbitals hold 7.06 electrons, and dxy + dx²−y² − (dxz + dyz)/2 − dz² is +0.31, with z along the axis of Vzz. These counts move charge from anions to cations, so they compare only between sites with like neighbours, and to about 0.03 electron. A positive imbalance makes Vzz more positive, but uneven p orbitals, which aren't counted, often outweigh it.", "Where the asymmetry is near 1, Vzz's sign and axis say little.", "The remaining notes are on the crystal's structure and ground state.", "The crystal's relaxation began in space group C2/m with 18 atoms in the primitive cell, and didn't keep that symmetry.", "The magnetic order is undecided, since the lowest states are too close to rank with confidence.", "In rougher runs, whose k-points may differ, another magnetic order lies only 0.3 meV per Co or Cr atom below the one that is given, and has a gap in r²SCAN+U+rVV10 that is about 0.3 eV narrower.", "The electrons with a U may settle in several states, and this is the lowest that a search found in this cell."]}, "run_times": {"this_property": ["r²SCAN+U+rVV10 single point with electric field gradients (36 atoms, 128 k-points, spin-polarised): 4.2 min on 16 vCPUs (Intel Xeon).", "r²SCAN+U+rVV10 single point (36 atoms, 128 k-points, spin-polarised): 3.2 min on 16 vCPUs (AMD EPYC).", "Together these used 2.0 vCPU-hours."]}}